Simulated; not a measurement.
{"formula": "Ba3MnNb2O9", "space_group": "P-3m1", "property": "shifts of the vibrations at Γ with pressure", "method": {"name": "harmonic modes at Γ, from force constants by displacements in r²SCAN+U, in cells with 2% less and more volume, with the shape and atoms relaxed, in the same magnetic order", "program": "The DFT code, with our own scripts for the modes and their slopes", "known_error": "We haven't tested a magnet's slopes against measurement, but in 14 insulators without moments, half of 62 measured slopes, all under 10 cm⁻¹ per GPa, were met within 0.4."}, "notes": ["A Grüneisen parameter is −d ln ν/d ln V, and a slope is that times the frequency over the bulk modulus, both at zero pressure and 0 K.", "In our tests, two codes' Grüneisen parameters differed by up to 0.15 for lines above 170 cm⁻¹, and mostly by up to 0.4 for those from 90 to 150, and none under 90 was compared. For a line near 90 cm⁻¹ that pressure softens fast, they were −5.9 and −4.4.", "Polar modes are taken at their transverse frequencies.", "The magnetic order lowers the symmetry, and so splits some lines. Their means are given.", "The remaining notes are on the crystal's structure and ground state.", "In our tests on oxides of divalent Mn or Ni, the gap in r²SCAN with a U was mostly too narrow, by up to 1.8 eV.", "r²SCAN+U can choose the wrong magnetic order, or give one to a crystal that really has none."], "structure": {"cell": {"a": 5.831, "c": 7.169}, "sites": [["Ba", "1a", 0, 0, 0], ["Ba", "2d", "1/3", "2/3", 0.3339], ["Mn", "1b", 0, 0, 0.5], ["Nb", "2d", "1/3", "2/3", 0.8252], ["O", "3e", 0.5, 0, 0], ["O", "6i", 0.1739, 0.8261, 0.6791]], "relaxed_in": "r²SCAN+U (U = 1.7 eV on Mn)", "starting_structure": "a measured one from the Crystallography Open Database"}, "values": {"highest_mode_slope_cm-1_per_GPa": 6.3, "highest_mode_gruneisen_parameter": 1.15, "least_gruneisen_parameter_of_modes_from_50_cm-1": 0.0, "modes": [{"frequency_cm-1": 93, "symmetry": "A2u", "allowed_in": "infrared", "gruneisen_parameter": 2.6, "slope_cm-1_per_GPa": 1.7, "kinetic_energy_and_motion": "Ba 94%"}, {"frequency_cm-1": 95, "symmetry": "A1g", "allowed_in": "Raman", "gruneisen_parameter": 2.7, "slope_cm-1_per_GPa": 1.8, "kinetic_energy_and_motion": "Ba 95%"}, {"frequency_cm-1": 95, "symmetry": "Eg", "allowed_in": "Raman", "gruneisen_parameter": 2.5, "slope_cm-1_per_GPa": 1.6, "kinetic_energy_and_motion": "Ba 93%"}, {"frequency_cm-1": 104, "symmetry": "Eu", "allowed_in": "infrared", "gruneisen_parameter": 2.5, "slope_cm-1_per_GPa": 1.8, "kinetic_energy_and_motion": "Ba 94%"}, {"frequency_cm-1": 118, "symmetry": "Eu", "allowed_in": "infrared", "gruneisen_parameter": 5.8, "slope_cm-1_per_GPa": 4.8, "kinetic_energy_and_motion": "O 61%, Ba 37%"}, {"frequency_cm-1": 126, "symmetry": "A2u", "allowed_in": "infrared", "gruneisen_parameter": 3.2, "slope_cm-1_per_GPa": 2.9, "kinetic_energy_and_motion": "Ba 47%, O 31%, Nb 20%"}, {"frequency_cm-1": 128, "symmetry": "A1u", "allowed_in": "neither Raman nor infrared", "gruneisen_parameter": 0.6, "slope_cm-1_per_GPa": 0.5, "kinetic_energy_and_motion": "O 100%"}, {"frequency_cm-1": 141, "symmetry": "Eu", "allowed_in": "infrared", "gruneisen_parameter": 2.5, "slope_cm-1_per_GPa": 2.4, "kinetic_energy_and_motion": "O 84%"}, {"frequency_cm-1": 146, "symmetry": "A2g", "allowed_in": "neither Raman nor infrared", "gruneisen_parameter": 0.0, "slope_cm-1_per_GPa": 0.0, "kinetic_energy_and_motion": "O 100%"}, {"frequency_cm-1": 150, "symmetry": "Eg", "allowed_in": "Raman", "gruneisen_parameter": 1.7, "slope_cm-1_per_GPa": 1.8, "kinetic_energy_and_motion": "O 76%, Nb 19%"}, {"frequency_cm-1": 158, "symmetry": "Eu", "allowed_in": "infrared", "gruneisen_parameter": 2.5, "slope_cm-1_per_GPa": 2.8, "kinetic_energy_and_motion": "O 37%, Nb 27%, Mn 24%"}, {"frequency_cm-1": 190, "symmetry": "A2u", "allowed_in": "infrared", "gruneisen_parameter": 3.05, "slope_cm-1_per_GPa": 4.1, "kinetic_energy_and_motion": "Mn 74%, O 23%"}, {"frequency_cm-1": 220, "symmetry": "Eu", "allowed_in": "infrared", "gruneisen_parameter": 1.9, "slope_cm-1_per_GPa": 2.9, "kinetic_energy_and_motion": "O 49%, Mn 39%"}, {"frequency_cm-1": 237, "symmetry": "A1u", "allowed_in": "neither Raman nor infrared", "gruneisen_parameter": 0.12, "slope_cm-1_per_GPa": 0.2, "kinetic_energy_and_motion": "O 100%"}, {"frequency_cm-1": 242, "symmetry": "Eu", "allowed_in": "infrared", "gruneisen_parameter": 1.17, "slope_cm-1_per_GPa": 2.0, "kinetic_energy_and_motion": "O 57%, Nb 24%, Mn 18%"}, {"frequency_cm-1": 260, "symmetry": "A1g", "allowed_in": "Raman", "gruneisen_parameter": 1.48, "slope_cm-1_per_GPa": 2.7, "kinetic_energy_and_motion": "Nb 74%, O 23%"}, {"frequency_cm-1": 283, "symmetry": "Eg", "allowed_in": "Raman", "gruneisen_parameter": 0.72, "slope_cm-1_per_GPa": 1.4, "kinetic_energy_and_motion": "Nb 53%, O 46%"}, {"frequency_cm-1": 296, "symmetry": "A2u", "allowed_in": "infrared", "gruneisen_parameter": 0.32, "slope_cm-1_per_GPa": 0.7, "kinetic_energy_and_motion": "Nb 48%, O 34%"}, {"frequency_cm-1": 361, "symmetry": "Eg", "allowed_in": "Raman", "gruneisen_parameter": 0.31, "slope_cm-1_per_GPa": 0.8, "kinetic_energy_and_motion": "O 86%"}, {"frequency_cm-1": 394, "symmetry": "Eu", "allowed_in": "infrared", "gruneisen_parameter": 0.5, "slope_cm-1_per_GPa": 1.4, "kinetic_energy_and_motion": "O 100%"}, {"frequency_cm-1": 415, "symmetry": "A2u", "allowed_in": "infrared", "gruneisen_parameter": 0.59, "slope_cm-1_per_GPa": 1.7, "kinetic_energy_and_motion": "O 98%"}, {"frequency_cm-1": 416, "symmetry": "A1g", "allowed_in": "Raman", "gruneisen_parameter": 0.36, "slope_cm-1_per_GPa": 1.1, "kinetic_energy_and_motion": "O 83%, Nb 16%"}, {"frequency_cm-1": 481, "symmetry": "Eu", "allowed_in": "infrared", "gruneisen_parameter": 1.86, "slope_cm-1_per_GPa": 6.3, "kinetic_energy_and_motion": "O 99%; stretches Nb–O"}, {"frequency_cm-1": 537, "symmetry": "A2u", "allowed_in": "infrared", "gruneisen_parameter": 1.78, "slope_cm-1_per_GPa": 6.7, "kinetic_energy_and_motion": "O 95%; stretches Nb–O"}, {"frequency_cm-1": 553, "symmetry": "Eg", "allowed_in": "Raman", "gruneisen_parameter": 1.67, "slope_cm-1_per_GPa": 6.5, "kinetic_energy_and_motion": "O 90%; stretches Nb–O"}, {"frequency_cm-1": 594, "symmetry": "Eu", "allowed_in": "infrared", "gruneisen_parameter": 1.47, "slope_cm-1_per_GPa": 6.1, "kinetic_energy_and_motion": "O 93%; stretches Nb–O"}, {"frequency_cm-1": 785, "symmetry": "A1g", "allowed_in": "Raman", "gruneisen_parameter": 0.91, "slope_cm-1_per_GPa": 5.0, "kinetic_energy_and_motion": "O 94%; stretches Nb–O"}, {"frequency_cm-1": 786, "symmetry": "A2u", "allowed_in": "infrared", "gruneisen_parameter": 1.15, "slope_cm-1_per_GPa": 6.3, "kinetic_energy_and_motion": "O 100%; stretches Nb–O"}], "bulk_modulus_GPa": 142, "percent_change_of_axes_for_1_percent_of_volume": {"a": 0.33, "c": 0.33}}, "ground_state": {"method": "r²SCAN+U", "program": "dft", "energy_above_hull_meV_per_atom": 0, "magnetic_order": "antiferromagnetic"}, "notes_on_the_results": {"notes": ["A separate calculation of its harmonic spectrum, by frozen waves, found no imaginary mode at its own wavevectors."]}, "run_times": {"this_property": ["r²SCAN+U relaxation in a fixed cell, 7 runs (30 atoms, 90 k-points, spin-polarised): from 40 s (2 steps) to 73 s (4 steps) on 16 vCPUs (AMD EPYC), summing to 6.9 min.", "r²SCAN+U finite-difference Γ-point phonons with their ground state, 3 runs (30 atoms, 36 k-points, spin-polarised): 6.6 to 21 min each on 16 vCPUs (AMD EPYC), summing to 42 min.", "Together these used 13 vCPU-hours."]}}